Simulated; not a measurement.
{"formula": "RbAgSe4", "space_group": "P2_12_12_1", "property": "point defect", "of": {"defect": "N on Se's site", "site": ["Se", "4a", 0.135, 0.3626, 0.8168]}, "method": {"name": "r²SCAN+rVV10 supercell at one k-point, searched from several starting structures in PBEsol, corrected for its size, and set against HSE06's band edges", "program": "VASP 6.6.1, with our DFT code for the band edges and the permittivity, and pydefect 0.10.1 for the correction", "known_error": "Twenty-four acceptors' levels were 0.26 eV from measured ones on average, and mostly too deep; formation energies were 0.5 eV off for Schottky and Frenkel pairs, nearly all in halides, and a like calculation of neutral oxygen vacancies was 0.8 eV off."}, "notes": ["N₂ is taken as no richer than at 1000 K and 1 bar, and all else is at 0 K.", "Only the nearest neighbours are listed, so longer bonds may be left out.", "The remaining notes are on the crystal's structure and ground state.", "r²SCAN+rVV10 puts Cu's and Ag's filled d levels too high, so such a compound's gap is typically 0.6 to 1.1 eV too narrow, and can close."], "caution": "Some of these results are doubtful; see the notes after them.", "values": {"host_band_gap_eV": 1.95, "stable_charges": [1, 0, -1], "transition_levels": [{"charges": "+1/0", "above_valence_band_eV": 0.36, "below_conduction_band_eV": 1.58}, {"charges": "0/-1", "above_valence_band_eV": 1.11, "below_conduction_band_eV": 0.83}], "formation_energy_with_fermi_level_at_valence_band_top_eV": {"+1": 2.91, "0": 3.27, "-1": 4.39}, "formation_energy_with_fermi_level_in_mid_gap_eV": 3.27, "growth_for_these_energies": {"favours_the_defect": "most", "chemical_potentials_from_elements_at_0_K_eV": {"N": -1.03, "Se": -0.03}, "in_equilibrium_with": ["N₂ gas at 1000 K and 1 bar", "solid AgSe₂ (structure by analogy)", "solid Rb₂Se₅ from the Materials Project", "solid RbAg₃Se₂ from the Materials Project"]}, "unpaired_electrons": {"+1": 0, "0": 1, "-1": 0}, "capture_of_a_carrier": {"charge_before": -1, "captures": "hole", "zero_phonon_line_eV": 1.11, "relaxation_energy_eV": 0.46, "mean_phonon_energy_meV": 26, "huang_rhys_factor": 17.4, "classical_barrier_to_nonradiative_capture_eV": 0.24, "emission_peak_if_radiative_eV": 0.66, "emission_width_at_300_K_eV": 0.38}}, "structure": {"cell": {"a": 5.765, "b": 8.852, "c": 13.274}, "sites": [["Rb", "4a", 0.1654, 0.055, 0.3388], ["Ag", "4a", 0.0353, 0.1349, 0.0661], ["Se", "4a", 0.0873, 0.5799, 0.9227], ["Se", "4a", 0.1301, 0.6825, 0.6153], ["Se", "4a", 0.135, 0.3626, 0.8168], ["Se", "4a", 0.1917, 0.8617, 0.1034]], "relaxed_in": "r²SCAN+rVV10", "starting_structure": "a measured one from the Crystallography Open Database"}, "ground_state": {"method": "r²SCAN+rVV10", "program": "our DFT code", "energy_above_hull_meV_per_atom": 0, "magnetic_order": "none"}, "notes_on_the_results": {"notes": ["Charges from +1 to −1 were calculated, in a supercell of 48 atoms whose images lie 10.6 Å apart. There, at one mean-value k-point, away from Γ, VASP relaxed eleven defect structures with PBEsol, and then, with r²SCAN+rVV10, the best at each charge that the defect held. A relaxation stops, often at its first step in the second functional, once it is predicted to gain under 4 meV more in the first or 8 meV in the second, and that gain is counted. One that runs out of steps may have up to 50 meV left. The size correction (after Kumagai and Oba) uses a static permittivity of 8.6 to 9.8 by axis. Of three sites it is on the one that is lowest at a charge of −1, by 0.65 and 0.73 eV in PBEsol. Its other charges were started only there, and on another site its levels may differ. Of the four sites that Se has, only three were calculated.", "Aligned by the mean electrostatic potential, HSE06's valence-band top lies 0.32 eV below r²SCAN+rVV10's, and its conduction-band bottom 0.27 eV above r²SCAN+rVV10's, whose gap is 1.35 eV with the supercell's settings. Unless it is said below, a deep level stays put while those edges move, so its depth changes by that edge's shift.", "At a charge of −1, it has 2 Se at 1.83 to 1.94 Å and 1 Ag at 2.48 Å, where Se had 2 Se at 2.39 Å and 1 Ag at 2.78 Å, and lies 0.4 Å off the site. At a charge of 0, with one unpaired electron and 55% of the atoms' spin on one N, it has 2 Se at 1.85 Å and 1 Ag at 2.39 Å, where Se had 2 Se at 2.39 Å and 1 Ag at 2.78 Å, and lies 0.7 Å off the site. At a charge of +1, it has 2 Se at 1.78 to 1.82 Å and 1 Ag at 2.46 Å, where Se had 2 Se at 2.39 Å and 1 Ag at 2.78 Å, and lies 0.9 Å off the site.", "At a charge of −1 the defect can capture a hole from the valence-band top, which frees 1.11 eV. The atoms then move, by 6.1 amu^½ Å in mass-weighted distance, and give 0.46 eV to phonons, so the emission peaks at 0.66 eV. Of that relaxation, 0.06 eV is the correction for the cell's size, mostly for the ions' polarisation beyond it. The motion and its forces are only those within the cell. By the forces that set off that motion, the phonons' mean energy is 26 meV, and so the Huang–Rhys factor is 17. That makes the band 0.26 eV wide at half its height in the cold, and 0.38 eV at 300 K. The two states' parabolas cross 0.24 eV up, which is the classical barrier to capture without light. Any error in HSE06's gap passes into these energies. Stiff modes rule the phonons' mean energy, so the Huang–Rhys factor is a lower bound. In our tests in GaN, this method's emission peaks were 0.15 to 0.9 eV too low."]}, "run_times": {"this_property": ["Our DFT code, r²SCAN single point (24 atoms, 16 k-points): 30 s on 4 vCPUs (AMD EPYC).", "Our DFT code, r²SCAN single point (24 atoms, 60 k-points): 22 s on 16 vCPUs (AMD EPYC).", "Our DFT code, r²SCAN single point with band energies, 2 runs (24 atoms, 16 k-points): 21 s (bands at 21 k-points) and 38 s (bands at 43 k-points) on 16 vCPUs (AMD EPYC).", "Our DFT code, r²SCAN single point with band energies, 2 runs (24 atoms): 36 s (16 k-points, bands at 6 k-points) and 49 s (32 k-points, bands at 4 k-points) on 4 vCPUs (AMD EPYC).", "Our DFT code, HSE06 single point with band energies (24 atoms, 16 k-points, bands at 3 k-points): 4.8 min on 32 vCPUs (AMD EPYC).", "Our DFT code, r²SCAN DFPT Γ-point phonons, permittivity and Born charges with their ground state (24 atoms, 36 k-points, further k-points of its own for the field's response): 6.9 min on 16 vCPUs (AMD EPYC).", "pydefect, finite-size charge corrections, 11 runs: 2 s each on 4 vCPUs, summing to 22 s.", "Its runs, timed or not, include those on the perfect crystal, and any on an element, but not those behind its hull of competing phases."]}}